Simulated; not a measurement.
{"formula": "RuO2", "space_group": "P4_2/mnm", "property": "barrier to an atom's migration", "of": {"atom": "O", "mechanism": "vacancy", "path": "the easiest"}, "method": {"name": "r²SCAN in a supercell, on paths from nudged elastic bands in the learned potential PET-OMat", "program": "The DFT code, with UPET 0.3.1 and ASE 3.30 for the paths"}, "notes": ["The barrier is the least energy, above the lowest form of one isolated vacancy, at which the hops that were found join into an endless path. The energy to make the vacancy, its binding to other defects, and zero-point motion are left out.", "The supercell has 48 atoms and repeats every 8.9 Å, with the crystal's lattice held. The vacancy is neutral, since the crystal comes out as a metal. If the real one has a gap, its vacancy may be charged, and have another barrier.", "The potential's own values and the size corrections come from structures that the learned potential PET-OMat relaxed and DFT didn't. The potential was trained on PBE.", "Each energy has its own size correction, for the strain between the defect and its periodic copies, which the potential finds in a cell of 288 atoms.", "PET-OMat takes no spins as input, and learned mostly from parallel ones.", "Fixed settings of the search for hops, unless a run says otherwise: BFGS relaxes the defect's forms to 0.015 eV/Å or for 150 steps, whichever comes first. A band starts with 5 to 9 images between its ends, and has springs of 1 eV/Å² and the improved tangent. FIRE moves it to 0.3 eV/Å or for 25 steps, and then, with its top image climbing and looser limits for the others, to 0.04 eV/Å or for 80 steps. A band that passes a resting place is split there. A top image that hasn't settled is then moved on its own, by BFGS. A hop is given up if its ends relax to other places, if over 0.12 eV/Å is left on its top image, or if an atom jumps over 2.2 Å between images. In a larger cell BFGS relaxes each form and saddle to 0.01 eV/Å or for 110 steps, with a saddle kept from moving along its band. Any band still running 120 minutes into the search is stopped, and so is any relaxation at 180 minutes.", "Fixed settings of DFT's correction of a hop: it takes up to 10 quasi-Newton steps, which start from the potential's force constants and move no atom over 0.2 Å. They end once the next is predicted to change the energy by under 0.02 eV, or 0.06 after the last that is allowed, and that change is added. A saddle whose first forces reach 0.15 eV/Å (rms) is also tested by a step off it.", "The remaining notes are on the crystal's structure and ground state.", "Without a U, r²SCAN can turn an insulating oxide or halide with moments into a metal.", "r²SCAN can give a metal moments that are too large, or that the real one lacks, and can choose the wrong order."], "caution": "Some of these results are doubtful; see the notes after them.", "values": {"barrier_eV": 1.69, "path_crosses_the_crystal": "in all three directions", "hops_calculated_in_DFT": [{"between": "two O sites", "length_Å": 2.78, "saddle_above_the_lowest_form_eV": 1.69}], "neighbours_of_the_moving_atom": {"at_the_limiting_saddle": "1 Ru at 1.82 Å, 1 more Ru at 2.14 Å and 5 O at 2.51 to 2.75 Å", "nearest_other_atom_there": "Ru at 2.65 Å", "nearest_Ru_there_had_they_not_moved": "1.68 Å", "nearest_Ru_when_it_is_on_its_lattice_site": "3 at 1.94 to 1.99 Å"}, "size_correction_in_the_barrier_eV": 0.02, "by_the_learned_potential_alone": {"barrier_eV": 1.9, "energies_along_the_limiting_hop_without_size_correction_eV": [0.0, 0.69, 1.62, 1.88, 1.54, 0.6, 0.01], "limiting_hop_bows_by_Å": 0.3}}, "structure": {"cell": {"a": 4.497, "c": 3.11}, "sites": [["Ru", "2a", 0, 0, 0], ["O", "4f", 0.3045, 0.3045, 0]], "relaxed_in": "r²SCAN", "starting_structure": "a measured one from the Crystallography Open Database"}, "ground_state": {"method": "r²SCAN", "program": "dft", "energy_above_hull_meV_per_atom": 0, "magnetic_order": "antiferromagnetic"}, "notes_on_the_results": {"notes": ["The supercell's net moment is 1.3 μB with the vacancy at rest, and 0.3 at the saddle. Each was started from one pattern of spins, and other states of the spins or orbitals, which weren't searched, could shift the barrier.", "On the potential's vacancy and saddle, r²SCAN found forces of 0.22 eV/Å (rms). Relaxing them in r²SCAN moved atoms by up to 0.21 Å. That took 3 steps for the vacancy and 1 step for the saddle.", "In the supercell the potential has 1.88 eV for the saddle that limits its own easiest path, and on the same structures, with no atom moved, a second potential, MACE-MPA-0, has 1.43 eV.", "The search follows a limited number of forms and hops, and can miss a lower path. Of 6 candidate hops, 2 were followed to a saddle.", "The remaining notes are on the crystal's structure and ground state.", "The ground state leaves out spin–orbit coupling, which is strong on Ru, and can change or remove the moments, and with them the order and any gap."]}, "run_times": {"this_property": ["The learned potential PET-OMat, relaxations and nudged elastic bands for a vacancy's hops (47 atoms, at least 2 paths, minima and saddles relaxed again with 287 atoms): 2.2 min on 16 vCPUs (AMD EPYC).", "The learned potential PET-OMat, finite-difference Hessian to precondition DFT's steps, 2 runs (47 atoms): 26 s each on 4 vCPUs (AMD EPYC).", "r²SCAN single point, 7 runs (47 atoms, 5×5×5 k-mesh, spin-polarised): 3.3 to 13 min each on 16 vCPUs, summing to 59 min.", "Together these used 16 vCPU-hours."]}}